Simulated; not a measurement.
{"material": "amorphous SiO₂/largely crystalline HfO₂ with an oxide layer of 75% Lu and 25% Dy", "family": "dipole layers between amorphous silica and largely crystalline hafnia", "design": {"dopant": "Dy", "codopant": "Lu", "share": 75}, "added_cations_1e14_per_cm2": {"Dy": 1.81, "Lu": 5.44}, "method": "Learned potentials made this structure. NEP89 quenched the two films, and PET-MAD relaxed them, and then, with every mass set to 25 u, melted the middle of the stack at 5000 K, held it at 3200 K for 4.5 ps, cooled it to 1400 K in 9 ps and then to 100 K, and relaxed it. r²SCAN in our DFT code at 500 eV (PAW, Γ point, dipole correction) then relaxed it for up to 12 steps, towards 0.12 eV/Å. Atoms tagged 0 stayed where the potentials put them, and those tagged 2 moved as one body. The undoped stacks' and crystalline oxides' values were calculated beforehand in our DFT code, with the same PAW files. A threshold shift is the vacuum step of a blank, which is the same stack with a layer of HfO₂, less this stack's. The learned potential is poor for open 4f shells, so it melted Y in place of Dy, and only the DFT relaxation tells the two apart. There Dy is trivalent, with its 4f electrons held in the core, so their levels are left out of the gap.", "check_against_measurements": "This method missed its check: for six elements, differences between mean shifts were 0.32 V off, where 0.25 was allowed and predicting no change gives 0.44. That supports a large change's direction, and not its size. The other quantities are unchecked. Measured with Dy alone, in other stacks: about −0.25 V from a 1 nm cap, of which an unknown share reached the interface (Van Elshocht et al., Journal of Vacuum Science and Technology B 27, 209, 2009). No measured shift was compared for Lu.", "limits": "There is no silicon channel, gate metal or fixed charge, and the layer was put at the interface by hand. The potentials have no explicit long-range electrostatics. PET-MAD's energies favour large dipoles more than r²SCAN's do, so it probably exaggerates differences between layers. The slab's free faces can set its gap. The melt's height is fixed by an assumed volume for each oxide, which the added thickness mostly repeats.", "note": "This is one small glass. Its step scatters from glass to glass by 0.6 to 1.2 V, depending on the layer, so only the mean of many is a prediction. A state's shares are as our DFT code divides it among the atoms, and another division would give other shares.", "caution": "Some of these results are doubtful; see the notes after them.", "zero_of_the_shifts": "The blank only adds HfO₂ to HfO₂, which should shift nothing, yet its vacuum step lies 0.26 ± 0.05 V from that of the stack with no layer, for an unknown cause. So the zero of these shifts is unsure by about that much, and those from the blank were mostly more negative than the measured ones.", "threshold_shift_of_all_cells_V": {"mean": -0.384, "standard_error": 0.072, "cells": 127, "mean_from_the_stack_with_no_layer": -0.117}, "r2SCAN": {"vacuum_step_hafnia_less_silica_eV": 0.038, "slab_gap_eV": 3.983, "highest_filled_state_shares": {"O": 0.95, "Si": 0.0, "Hf": 0.04, "Dy": 0.0, "Lu": 0.0}, "lowest_empty_state_shares": {"O": 0.68, "Si": 0.19, "Hf": 0.01, "Dy": 0.01, "Lu": 0.11}, "threshold_shift_V": -1.499, "largest_force_left_eV_per_angstrom": 0.43, "dopants": {"Dy": {"effective_coordination_number": 4.82, "oxygen_bond_angstrom": 2.23, "share_of_its_oxygens_on_Si": 0.36, "share_of_its_oxygens_on_Hf": 0.64}, "Lu": {"effective_coordination_number": 4.89, "oxygen_bond_angstrom": 2.205, "share_of_its_oxygens_on_Si": 0.67, "share_of_its_oxygens_on_Hf": 0.48}}, "Si_O_Si_bridges": 41, "oxygens_on_one_Si": 15, "O_O_bonds": 0}, "structure_from_the_learned_potentials": {"cell_angstrom": [10.5, 10.5, 29.0], "elements": "O Si O O O O O O O O O O O Si Si Si O O Si Si O O O O Si Si O Si Si O Si O Si O O O O Si O Si Si O O O Si O O O O O Si O O O O O O O Si O Si O Si O O Si Si Si Si O O O Hf O O Hf Hf O O O O O O O O O O O O Hf O O O Hf O Hf O O O O O O Hf O Hf O O Hf Hf Hf O O Hf O O O Hf Hf O O O O Hf O Hf Hf O Hf O Hf O Hf O O Hf Hf O O O Hf O O O Hf O O O O Dy Dy O O O Lu O O Lu Lu Lu O O Lu Lu O", "tags": "01100111000100001100110111110001100100111000001010010110000111100011001111121122222111212221111211212221112211212222112211212122112221122211121211111111111111111111", "positions_angstrom": [[9.02, 7.674, 6.15], [9.383, 9.927, 13.108], [3.26, 6.686, 10.847], [6.569, 7.898, 8.76], [5.704, 0.952, 7.801], [3.935, 9.699, 13.32], [6.706, 4.113, 14.757], [2.787, 1.842, 9.507], [7.184, 9.766, 6.212], [5.627, 4.313, 5.584], [6.888, 3.154, 7.468], [8.394, 5.814, 13.867], [9.786, 10.264, 6.109], [10.114, 6.482, 6.488], [3.222, 9.884, 6.43], [6.782, 3.162, 5.84], [10.24, 0.016, 11.824], [4.422, 7.432, 15.127], [4.653, 4.762, 6.849], [9.652, 3.538, 6.124], [5.592, 5.876, 10.424], [0.891, 7.61, 10.776], [3.261, 10.345, 7.982], [5.883, 2.741, 9.892], [7.784, 4.339, 13.506], [1.908, 6.658, 9.975], [5.496, 0.155, 11.794], [3.515, 6.45, 14.189], [9.175, 4.836, 8.746], [6.327, 1.685, 5.349], [5.993, 0.391, 6.277], [7.224, 10.156, 10.028], [4.445, 0.824, 12.86], [0.166, 2.249, 5.983], [3.303, 5.57, 6.425], [0.41, 4.902, 12.414], [5.41, 5.811, 7.815], [2.508, 6.942, 6.842], [7.842, 9.701, 12.614], [6.436, 2.804, 11.458], [7.718, 8.743, 9.468], [2.224, 7.022, 8.434], [3.272, 8.268, 6.349], [9.987, 6.098, 8.08], [8.67, 9.215, 6.64], [1.891, 0.118, 5.808], [8.685, 8.027, 10.484], [4.352, 3.371, 7.686], [7.602, 1.667, 11.591], [10.084, 5.055, 5.677], [0.534, 0.724, 6.512], [9.605, 4.216, 10.171], [1.067, 7.062, 6.13], [3.125, 1.429, 12.055], [7.127, 4.171, 12.01], [8.748, 9.251, 8.262], [8.274, 3.358, 5.268], [9.363, 3.619, 7.707], [5.638, 2.512, 8.274], [5.292, 2.503, 12.601], [7.063, 0.135, 11.559], [3.631, 3.993, 11.047], [0.501, 4.324, 10.961], [4.597, 10.316, 5.709], [0.81, 0.624, 8.141], [6.348, 6.304, 9.015], [2.794, 2.573, 10.951], [4.268, 5.518, 11.312], [2.168, 0.381, 9.031], [7.698, 5.417, 9.01], [10.23, 8.614, 13.496], [1.442, 5.107, 9.914], [1.884, 10.023, 19.598], [9.256, 8.971, 17.811], [3.704, 6.118, 19.401], [1.924, 0.788, 23.299], [0.09, 2.218, 18.392], [3.672, 2.529, 16.411], [3.673, 7.186, 23.731], [3.673, 9.993, 23.672], [7.172, 9.995, 23.679], [7.174, 1.937, 23.73], [3.673, 4.744, 23.677], [8.787, 1.151, 18.213], [7.086, 6.317, 19.727], [0.069, 3.595, 19.976], [8.913, 4.791, 21.723], [1.937, 3.472, 18.111], [8.922, 7.512, 21.915], [8.922, 0.79, 23.302], [5.422, 10.039, 21.718], [0.035, 8.727, 20.062], [3.297, 9.896, 16.272], [2.326, 1.033, 15.711], [9.049, 6.017, 17.855], [1.923, 6.038, 23.304], [5.214, 8.79, 17.762], [5.366, 4.159, 17.948], [8.912, 10.039, 21.717], [1.512, 0.38, 14.007], [7.171, 4.746, 23.685], [5.422, 4.79, 21.722], [5.424, 0.789, 23.303], [7.257, 3.766, 20.065], [5.519, 5.105, 19.654], [3.719, 3.613, 20.081], [3.673, 1.934, 23.729], [0.174, 3.375, 22.204], [4.873, 9.435, 15.247], [1.928, 4.94, 19.556], [1.921, 4.786, 21.721], [0.265, 0.76, 19.821], [3.675, 8.624, 22.2], [1.924, 2.26, 21.912], [5.423, 7.511, 21.918], [1.92, 10.035, 21.716], [9.026, 10.085, 19.54], [8.689, 5.177, 19.727], [0.171, 9.994, 23.669], [0.174, 7.186, 23.729], [0.846, 0.953, 16.997], [0.196, 6.134, 19.896], [0.174, 8.623, 22.199], [6.711, 9.977, 15.585], [7.173, 3.38, 22.206], [0.07, 7.405, 18.356], [7.175, 7.188, 23.732], [3.674, 3.375, 22.203], [5.676, 1.203, 18.667], [4.209, 2.502, 18.371], [0.175, 1.935, 23.728], [8.922, 6.04, 23.307], [5.426, 2.262, 21.917], [10.088, 3.532, 16.903], [5.38, 9.91, 19.37], [5.424, 6.039, 23.307], [8.923, 2.263, 21.915], [0.172, 4.744, 23.674], [1.685, 8.654, 18.111], [1.486, 4.389, 16.252], [2.209, 7.238, 13.618], [1.923, 7.509, 21.914], [1.499, 2.897, 14.864], [7.173, 8.629, 22.203], [8.989, 3.32, 13.881], [3.641, 8.891, 20.024], [3.093, 0.896, 19.009], [4.406, 5.693, 12.943], [8.702, 4.893, 16.044], [8.597, 10.5, 16.323], [7.2, 9.305, 19.998], [9.361, 0.522, 14.298], [1.18, 2.838, 11.275], [4.72, 3.406, 14.722], [4.482, 1.206, 14.469], [1.651, 6.045, 17.714], [3.487, 7.617, 17.887], [1.924, 9.28, 12.694], [10.428, 6.517, 13.574], [3.193, 5.113, 15.117], [1.9, 9.948, 10.283], [10.354, 9.281, 10.071], [0.186, 2.123, 13.414], [0.182, 5.688, 15.458]]}, "structure_after_r2SCAN": {"cell_angstrom": [10.5, 10.5, 29.0], "elements": "O Si O O O O O O O O O O O Si Si Si O O Si Si O O O O Si Si O Si Si O Si O Si O O O O Si O Si Si O O O Si O O O O O Si O O O O O O O Si O Si O Si O O Si Si Si Si O O O Hf O O Hf Hf O O O O O O O O O O O O Hf O O O Hf O Hf O O O O O O Hf O Hf O O Hf Hf Hf O O Hf O O O Hf Hf O O O O Hf O Hf Hf O Hf O Hf O Hf O O Hf Hf O O O Hf O O O Hf O O O O Dy Dy O O O Lu O O Lu Lu Lu O O Lu Lu O", "tags": "01100111000100001100110111110001100100111000001010010110000111100011001111121122222111212221111211212221112211212222112211212122112221122211121211111111111111111111", "positions_angstrom": [[9.02, 7.674, 6.15], [9.381, 10.128, 12.981], [3.229, 6.708, 10.8], [6.569, 7.898, 8.76], [5.704, 0.952, 7.801], [3.949, 9.882, 13.312], [6.59, 4.523, 14.559], [2.792, 1.845, 9.478], [7.184, 9.766, 6.212], [5.627, 4.313, 5.584], [6.888, 3.154, 7.468], [8.326, 6.074, 13.452], [9.786, 10.264, 6.109], [10.114, 6.482, 6.488], [3.222, 9.884, 6.43], [6.782, 3.162, 5.84], [10.209, 0.073, 11.633], [4.279, 7.718, 15.073], [4.653, 4.762, 6.849], [9.652, 3.538, 6.124], [5.574, 5.914, 10.409], [0.765, 7.482, 10.735], [3.261, 10.345, 7.982], [5.848, 2.762, 9.863], [7.703, 4.578, 13.332], [1.877, 6.626, 9.956], [5.505, 0.271, 11.745], [3.46, 6.71, 14.078], [9.175, 4.836, 8.746], [6.327, 1.685, 5.349], [5.993, 0.391, 6.277], [7.178, 10.193, 9.965], [4.502, 0.958, 12.849], [0.166, 2.249, 5.983], [3.303, 5.57, 6.425], [0.454, 4.833, 12.402], [5.41, 5.811, 7.815], [2.508, 6.942, 6.842], [7.851, 9.774, 12.528], [6.45, 2.862, 11.403], [7.694, 8.768, 9.478], [2.224, 7.022, 8.434], [3.272, 8.268, 6.349], [9.987, 6.098, 8.08], [8.67, 9.215, 6.64], [1.891, 0.118, 5.808], [8.653, 8.056, 10.499], [4.352, 3.371, 7.686], [7.626, 1.736, 11.499], [10.084, 5.055, 5.677], [0.534, 0.724, 6.512], [9.602, 4.236, 10.173], [1.067, 7.062, 6.13], [3.17, 1.493, 12.009], [7.135, 4.26, 11.84], [8.748, 9.251, 8.262], [8.274, 3.358, 5.268], [9.363, 3.619, 7.707], [5.638, 2.512, 8.274], [5.316, 2.621, 12.544], [7.062, 0.209, 11.49], [3.613, 4.043, 11.039], [0.521, 4.314, 10.919], [4.597, 10.316, 5.709], [0.81, 0.624, 8.141], [6.348, 6.304, 9.015], [2.803, 2.609, 10.911], [4.248, 5.572, 11.291], [2.168, 0.381, 9.031], [7.698, 5.417, 9.01], [10.268, 8.885, 13.496], [1.454, 5.065, 9.845], [1.636, 10.474, 19.318], [9.081, 9.504, 17.594], [3.515, 6.627, 19.002], [1.735, 1.309, 23.034], [0.08, 2.631, 18.169], [3.578, 2.788, 16.194], [3.484, 7.708, 23.466], [3.484, 10.515, 23.407], [6.983, 10.516, 23.414], [6.986, 2.458, 23.465], [3.485, 5.265, 23.412], [8.634, 1.7, 18.046], [6.879, 6.743, 19.389], [-0.089, 4.083, 19.699], [8.724, 5.312, 21.458], [1.837, 4.049, 17.832], [8.733, 8.033, 21.65], [8.734, 1.311, 23.037], [5.233, 10.56, 21.453], [-0.118, 9.252, 19.802], [3.085, 10.134, 16.087], [2.133, 1.334, 15.747], [8.859, 6.527, 17.575], [1.735, 6.56, 23.039], [5.032, 9.108, 17.415], [5.115, 4.48, 17.721], [8.723, 10.56, 21.452], [1.485, 0.759, 13.93], [6.982, 5.267, 23.42], [5.233, 5.311, 21.457], [5.236, 1.31, 23.038], [7.059, 4.23, 19.795], [5.314, 5.551, 19.365], [3.47, 4.114, 19.84], [3.484, 2.456, 23.464], [-0.015, 3.896, 21.938], [4.878, 9.78, 15.285], [1.745, 5.497, 19.293], [1.732, 5.307, 21.456], [0.049, 1.245, 19.651], [3.486, 9.145, 21.936], [1.735, 2.781, 21.647], [5.235, 8.033, 21.653], [1.732, 10.556, 21.451], [8.836, 10.621, 19.312], [8.509, 5.605, 19.437], [-0.018, 10.515, 23.404], [-0.015, 7.708, 23.464], [0.317, 1.368, 16.529], [-0.003, 6.643, 19.637], [-0.015, 9.144, 21.934], [6.717, 10.335, 15.455], [6.984, 3.901, 21.941], [-0.166, 7.908, 18.105], [6.986, 7.709, 23.467], [3.485, 3.896, 21.938], [5.12, 1.467, 18.595], [3.876, 2.952, 18.158], [-0.014, 2.456, 23.463], [8.733, 6.562, 23.042], [5.237, 2.783, 21.652], [9.937, 4.053, 16.768], [5.248, 10.124, 19.108], [5.236, 6.561, 23.042], [8.735, 2.784, 21.65], [-0.017, 5.266, 23.41], [1.48, 9.099, 17.858], [1.276, 4.866, 16.006], [2.183, 7.456, 13.418], [1.734, 8.03, 21.649], [1.428, 3.254, 14.797], [6.984, 9.15, 21.938], [8.851, 3.595, 13.9], [3.43, 9.547, 19.77], [2.226, 1.536, 18.198], [4.374, 5.825, 12.914], [8.568, 5.366, 15.778], [8.611, 11.073, 16.122], [7.078, 9.691, 19.767], [9.296, 0.849, 14.014], [1.181, 2.827, 11.197], [4.648, 3.66, 14.582], [4.589, 1.376, 14.44], [1.381, 6.557, 17.392], [3.195, 7.996, 17.279], [1.929, 9.612, 12.723], [10.34, 6.776, 13.104], [3.099, 5.422, 15.034], [1.913, 9.907, 10.253], [10.364, 9.243, 10.008], [0.128, 2.488, 13.38], [0.002, 6.085, 15.068]]}, "notes_on_the_results": {"known_limit": "Where our DFT code holds a lanthanide's 4f shell in the core, it uses pslibrary's PAW files with an added f projector. That projector was set by agreement with VASP, so a repeat in VASP isn't wholly independent. "}, "run_times": ["melt and quench of 2 cells with the learned potential PET-MAD, 64 runs (164 atoms): 2,667 to 5,602 s each on 4 vCPUs (AMD EPYC, Intel Xeon).", "r²SCAN relaxation in our DFT code, 127 runs (164 atoms): 112 to 2,844 s each on 16 vCPUs (AMD EPYC, Intel Xeon).", "HSE06 single point in our DFT code, 4 runs (164 atoms): 563 to 2,771 s each on 16 vCPUs (AMD EPYC, Intel Xeon)."]}